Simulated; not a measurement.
{"property": "core-level binding energies and their shifts (XPS)", "surface": "bare Ta(110)", "species": "H2S (hydrogen sulfide), after a reaction on the surface. It is split into S (bonded to the surface's Ta) and 2 × H (bonded to the surface's Ta). Within the adsorbate 2 S–H bonds opened.", "structure_from": "r²SCAN+rVV10 in our DFT code relaxed it, after a search with a learned potential. That search was for the whole adsorbate and met this product on the way, so other products may lie lower, and the barrier to it wasn't calculated. In that functional it lies at -6.14 eV from the clean slab and the free adsorbate.", "series": ["Core levels of the products of the adsorption of the hydrides of Si, P, S and Cl on bare Ta(110), changing the element", "Core levels of the products of the adsorption of H2S on the close-packed faces of bare metals, changing the metal"], "slab": "The slab was cut from the bulk crystal, with 4 atomic layers. The lowest 2 are held at the bulk's places. Here its cell has 64 Ta, S and 2 H in all, on 1.23 nm², which makes 0.81 of the added species per nm².", "definition": "A binding energy is the energy that takes one electron out of that atom's core shell, with the other electrons relaxed and the nuclei held, as in the main line of an X-ray photoelectron spectrum (XPS). It counts from the Fermi level. For a shift from a gas, the clean face's work function is added. A shift is this line less the other, so that a positive one is a higher binding energy. Its initial-state part is the change in the depth of the shell's Kohn–Sham level without a hole, and its final-state part is the rest, which is negative where the hole is better screened. Satellites, multiplets and vibrations are left out.", "method": "Plane-wave PAW DFT in VASP 6.6.1, in r²SCAN, RPBE and PBEsol, all on that one structure, with a cutoff of 450 eV, real-space projectors, Gaussian smearing of 0.15 eV, a shifted 3×3 mesh, and the Coulomb kernel cut off across the vacuum. The PAW files are Ta_pv, S_GW and H. Each energy is the difference of two self-consistent total energies, with and without the hole (ΔSCF). The hole is spherical and has no spin, and the rest of the core is frozen. The runs have no spin. The electron goes to the Fermi level. Our own classical correction, for a charge and its mirror image with the calculated dipole, takes out the repulsion of the hole's periodic images. Charges are Bader's, from critic2, and count the hole's own. They're only a rough guide to a shift, since a hole makes its atom's basin swell, and the border between two atoms of one element moves easily. So a species' gain of Bader electrons overstates what the hole draws from the slab, most of all where its atom is bonded to the surface. A bond here is a distance within about 0.4 Å of the sum of two covalent radii.", "scale": "The calculation gives only differences, so each functional is made to match one measured line of each element, which no shift depends on: S 2p3/2 at 170.2 eV in H2S gas (as given by Jolly, 1980); Ta 4f7/2 at 21.6 eV from the Fermi level in tantalum (as given by the X-Ray Data Booklet).", "known_errors": "Our lab check was on faces of metals, clean and with atoms or small molecules. r²SCAN missed 19 measured shifts of the substrate's own top atoms by 0.07 eV on average, or 20% of their mean size (RPBE by 0.06 eV and PBEsol by 0.06 eV), and by 0.1 at most, and had the right sign in 15 of the 15 of 0.2 eV or more. It missed 34 binding energies by 0.20 eV on average, or 0.05% (RPBE by 0.26 eV and PBEsol by 0.27 eV), and by 0.7 at most. In a change of those from one species or surface to another it missed by 0.29 eV, or 23% of the changes' mean size. That met our own marks. On the molecules by which we chose the PAW files, r²SCAN's shifts differed on average from those of all-electron PySCF, whose whole core relaxes, by 0.29 eV for S (6%; 6 molecules; 0.05 eV in the final-state part alone) and 0.19 eV for Ta (6%; 3 molecules; 0.07 eV in the final-state part alone). In tests on Al, Cu or Ru, a line moved by 0.02 eV on average and 0.07 at most with the holes twice as far apart, at the same coverage (6 holes, in PBEsol); by 0.01 eV on average and 0.02 at most with a finer k-mesh (6 holes, in PBEsol); by 0.04 eV on average and 0.14 at most with a cutoff of 600 eV and exact projectors (6 holes, in r²SCAN). At the top of a tall species the holes' distance moved one by 0.11 eV. No thicker slab of a metal was tested. No shift of a surface species from a free molecule was checked against measurements, and such a one also has the error of the face's vacuum level. The lines are for this coverage, and include the field of the species in the other cells. In three PBEsol tests outside metals, a quarter of the coverage moved a line by 0.14 to 0.37 eV, or 14 to 27% of the species' change to the vacuum level. A line also depends on its structure: bonds 0.02 Å shorter moved one molecule's Hf 4f by 0.22 eV.", "substrate": {"about": "Its own lines are of a hole in a supercell of 64 atoms of the bulk crystal, at the slab's calculated lattice. The scales' crystals have lattices of their own, so even a pure metal's line can differ a little from the one that sets its scale.", "binding_energy_eV": {"Ta 4f7/2": {"r²SCAN": 21.57, "RPBE": 21.57, "PBEsol": 21.57}}, "clean_face's_work_function_eV": {"r²SCAN": 4.89, "RPBE": 4.66, "PBEsol": 4.88}, "work_function_with_the_species_in_r²SCAN_eV": 4.87}, "lines": [{"line": "S 2p3/2", "atom": "S1", "which_is": "S, bonded to 4 Ta of the surface", "atoms_like_it_with_itself": 1, "bond_lengths_ang": {"surface Ta": [2.42, 2.42, 2.77, 2.84]}, "height_over_the_clean_face's_outermost_heavy_atom_ang": 1.7, "binding_energy_eV": {"r²SCAN": 161.45, "RPBE": 161.55, "PBEsol": 161.63}, "shifts": [{"from": "free H2S's S bonded to 2 H", "eV": {"r²SCAN": -3.86, "RPBE": -3.99, "PBEsol": -3.69}, "initial-state_part_in_r²SCAN_eV": 0.44, "final-state_part_in_r²SCAN_eV": -4.3}], "in_r²SCAN": {"bader_charge_without_and_with_the_hole_e": [-1.07, -0.76], "species'_gain_of_bader_electrons_with_the_hole": 0.69, "correction_for_the_hole's_images_already_included_eV": 0.0}}, {"line": "Ta 4f7/2", "atom": "Ta2", "which_is": "surface Ta bonded to 2 H and 10 Ta, and to S of the species", "atoms_like_it_with_itself": 1, "bond_lengths_ang": {"H": [2.04, 2.04], "Ta": "2.87 to 3.37", "species S": [2.77]}, "height_over_the_clean_face's_outermost_heavy_atom_ang": 0.1, "binding_energy_eV": {"r²SCAN": 22.34, "RPBE": 22.29, "PBEsol": 22.28}, "shifts": [{"from": "the substrate's own line", "eV": {"r²SCAN": 0.77, "RPBE": 0.73, "PBEsol": 0.71}, "initial-state_part_in_r²SCAN_eV": 0.86, "final-state_part_in_r²SCAN_eV": -0.09}], "in_r²SCAN": {"bader_charge_without_and_with_the_hole_e": [0.58, -0.13], "correction_for_the_hole's_images_already_included_eV": 0.0}}, {"line": "Ta 4f7/2", "atom": "Ta3", "which_is": "surface Ta bonded to H and 10 Ta", "atoms_like_it_with_itself": 4, "bond_lengths_ang": {"H": [2.01], "Ta": "2.76 to 3.36"}, "height_over_the_clean_face's_outermost_heavy_atom_ang": 0.0, "binding_energy_eV": {"r²SCAN": 21.92, "RPBE": 21.9, "PBEsol": 21.9}, "shifts": [{"from": "the substrate's own line", "eV": {"r²SCAN": 0.35, "RPBE": 0.33, "PBEsol": 0.34}, "initial-state_part_in_r²SCAN_eV": 0.45, "final-state_part_in_r²SCAN_eV": -0.1}], "in_r²SCAN": {"bader_charge_without_and_with_the_hole_e": [0.1, -0.6], "range_of_the_like_atoms'_initial-state_shifts_from_this_one_eV": [0.0, 0.11], "correction_for_the_hole's_images_already_included_eV": 0.0}}, {"line": "Ta 4f7/2", "atom": "Ta4", "which_is": "surface Ta bonded to 10 Ta, and to S of the species", "atoms_like_it_with_itself": 3, "bond_lengths_ang": {"Ta": "2.77 to 3.52", "species S": [2.42]}, "height_over_the_clean_face's_outermost_heavy_atom_ang": 0.0, "binding_energy_eV": {"r²SCAN": 21.96, "RPBE": 21.93, "PBEsol": 21.93}, "shifts": [{"from": "the substrate's own line", "eV": {"r²SCAN": 0.39, "RPBE": 0.36, "PBEsol": 0.36}, "initial-state_part_in_r²SCAN_eV": 0.43, "final-state_part_in_r²SCAN_eV": -0.04}], "in_r²SCAN": {"bader_charge_without_and_with_the_hole_e": [0.22, -0.49], "range_of_the_like_atoms'_initial-state_shifts_from_this_one_eV": [0.0, 0.23], "correction_for_the_hole's_images_already_included_eV": 0.0}}], "agreement_of_the_functionals": {"shifts_whose_sign_they_agree_on": 4, "shifts_whose_sign_they_disagree_on": 0, "their_mean_span": "0.10 eV, or 8% of the shifts' mean size"}, "clean_face's_top_atoms'_binding_energies_in_r²SCAN_eV": ["Ta bonded to 10 Ta, 0.0 Å deep: 21.91", "Ta bonded to 14 Ta, 2.2 Å deep: 21.58"], "structure": {"about": "In Å, with z along the outward normal. The atoms with lines are numbered, and the rest of the species and the slab's nearest atoms follow.", "cell_ang": [[11.41, 0.0, 0.0], [-3.803, 10.757, 0.0], [0.0, 0.0, 19.0]], "atoms": ["S1 0.00 0.00 0.00", "Ta2 -1.88 1.33 -1.55", "Ta3 0.89 -6.72 -1.68", "Ta4 -1.00 -1.45 -1.66", "H 2.27 -7.67 -0.58", "H -3.42 0.42 -0.58", "Ta 1.03 1.43 -1.66", "Ta -0.02 -8.05 -3.93", "Ta -1.93 -2.69 -3.95", "Ta 1.88 -5.37 -3.91", "Ta 0.01 -4.05 -1.70", "Ta -3.82 -1.29 -1.65", "Ta -0.01 0.01 -3.89", "Ta 1.90 -1.35 -1.63", "Ta -1.96 -6.68 -1.68", "Ta 3.74 -6.73 -1.65", "Ta -2.86 0.01 -3.90", "Ta -0.97 2.69 -3.90", "Ta -4.78 1.41 -1.68", "Ta -2.89 -4.01 -1.69", "Ta -0.98 -5.36 -3.93", "Ta 0.95 -2.68 -3.91", "Ta 2.88 -4.02 -1.68"]}, "run_times": ["the ground state of a slab in VASP, in PBEsol and then RPBE and then r²SCAN (67 atoms): 969 s on 16 vCPUs (AMD EPYC).", "a core hole of a slab in VASP, in PBEsol and then RPBE and then r²SCAN, 4 runs (67 atoms): 1,584 to 5,208 s each on 16 vCPUs (AMD EPYC, Intel Xeon)."]}